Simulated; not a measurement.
{"property": "hyperfine couplings of a paramagnetic defect, as ESR and ENDOR would see them", "host": "wurtzite AlN", "formula": "AlN", "defect": "an interstitial Al", "symbol": "Al_i", "charge": 2, "spin_S": "1/2", "method": "Every coupling is calculated by DFT, and not measured, in the plane-wave PAW program VASP 6.6.1 (a patched build), with the tensors as in Szász, Hornos, Marsman and Gali (Phys. Rev. B 88, 075202). Each is under its method's name: the screened hybrid HSE06; DD-PBE0, an unscreened hybrid with a share of 1/ε∞ = 0.236 of exact exchange (with ε∞ from r²SCAN in our DFT code); the meta-GGA r²SCAN; or the GGA PBEsol. With less exact exchange a trapped carrier tends to spread further. The cell has 160 sites, on r²SCAN's lattice from our DFT code, with the Γ point alone, a cutoff of 400 eV and the PAW files Al_GW and N. The starting structure and the spin came from an earlier search over sites, shapes and spins, in r²SCAN and HSE06 in our DFT code. HSE06 relaxed it at that spin, aiming at forces under 0.05 eV/Å. Each method was then made self-consistent at that one structure and spin, from HSE06's orbitals. To show the one k-point's error, which is probably smaller in the hybrids, PBEsol was also run on a 2×2×2 Monkhorst–Pack mesh. The contact term includes VASP's perturbative term for the core's polarisation at N, which VASP finds with a GGA's potential in every method. It leaves out the frozen core's polarisation at Al. The calculation is scalar-relativistic, with no spin–orbit coupling, and so has no g shift and no orbital term. It has no vibrations either. Nuclear spins, moments and abundances are from EasySpin's table, after Stone (IAEA INDC(NDS)-0658 and 0650).", "lab_check": "For nuclei other than transition-metal guests' own, the method passed its check against 73 measured couplings of 45 centres: HSE06's median error in a coupling's size was 7%, with 65 within 30%. DD-PBE0's was 7%, r²SCAN's 10% and PBEsol's 19%. HSE06's median error in 16 measured quadrupole couplings' sizes was 8%, and 58 of 71 centres had the point group of their source's model. Signs weren't checked, and many of the measured values were read from abstracts or from others' tables. Another 8 measured centres have no finished calculation.", "known_error": "In tests in HSE06 on a few centres, the largest coupling of the atom with the most spin changed by up to 7% in a cell twice as large (5 centres, in SiC, AlN, Si₃N₄ and HfO₂), by up to 3% with a higher cutoff and finer grids (9 centres), and by under 1% when relaxed further (10). In the first two of those tests, weaker couplings changed by up to 11% and 6%. All of those were at the Γ point. For five more centres in smaller cells of InGaZnO₄, In₂O₃ and ZnO, three of them at a mean-value point, the higher cutoff and finer grids changed none by over 4%. In narrower gaps the spin reaches further, and the errors are larger: for Se⁺ in Si, in PBEsol, 512 sites on a mesh changed the nearest Si's coupling by about 20%, and a weaker one by over a factor of two. Each PAW file was tested on a few small radicals or free ions, against all-electron X2C in PySCF in the same functional, with the coupling's operator by our own code. Each isotope below has VASP's error in a for the worst test with s-like spin, and for the worst with pure p or d spin, whose a comes from polarisation alone, where there was such a test. Those errors are percentages of the all-electron HSE06 value, and a positive one lies on the side away from zero. With p or d spin, much of r²SCAN's and PBEsol's difference from HSE06 in a is this error in the core's treatment, so b and the atoms' spins compare the functionals more fairly. The field gradients weren't tested in that way. Quadrupole couplings of B, Zn, Ga, Ge and In may be somewhat off. Searching 47 defects again, with three times the random moves, found a state that was over 0.1 eV lower at 5 of their 154 stable charges (3%), all in oxides.", "definitions": "Couplings are for H = S·A·I, with the state's whole spin S, and include the sign of the isotope's magnetic moment. The isotropic part a is the contact term. The axial part b is half of the dipolar principal value of largest size, so an axial tensor has a + 2b along its axis and a − b across it. At g = 2, 28.0 MHz splits a line by 1 mT. Vzz is the electric field gradient's principal value of largest size, and η is |Vxx − Vyy|/|Vzz|. In the methods other than HSE06, b and Vzz are from the principal values whose axes lie nearest to HSE06's. An atom's spin is the net spin, in electrons, of all the space that is nearer to it than to any other atom, so a vacancy's is shared among its neighbours. The parts by angular momentum are those within its PAW sphere, which misses much of a diffuse orbital and can take in some of a neighbour's. Places are in Å from the defect's middle. They and the axes are in the Cartesian frame of the primitive cell below. A small v is a vacancy.", "notes": ["In the search this charge was never the lowest, at any Fermi level in the gap, so it would be seen only out of equilibrium, as after light or irradiation.", "The quadrupole coupling of Al may be somewhat too small, through its PAW file."], "structure_in_HSE06": {"in_words": "One Al lies between the sites, with 3 N at 1.83 Å and 6 Al at 2.41 Å.", "atoms_as_element_x_y_z_spin": ["Al 0.00 0.00 0.00 0.38", "N 1.48 -0.86 0.64 0.03", "N -1.48 -0.86 0.64 0.03", "N 0.00 1.71 0.65 0.03", "Al 1.59 -0.92 -1.56 0.04", "Al 0.00 1.84 -1.56 0.04", "Al -1.59 -0.92 -1.56 0.04", "Al 1.71 0.99 1.37 0.00", "Al 0.00 -1.98 1.37 0.00", "Al -1.71 0.99 1.37 0.00"]}, "spin_on_all_atoms_by_element": {"HSE06": {"Al": 0.59, "N": 0.41}, "DD-PBE0": {"Al": 0.59, "N": 0.41}, "r²SCAN": {"Al": 0.59, "N": 0.41}, "PBEsol": {"Al": 0.59, "N": 0.41}, "PBEsol on the mesh": {"Al": 0.58, "N": 0.42}}, "isotopes": {"²⁷Al": {"I": "5/2", "γ/2π_MHz/T": 11.103, "Q_barn": 0.1466, "natural_abundance_percent": 100.0, "tests_on_radicals": {"with s-like spin": {"all_electron_a_in_HSE06_MHz": 640, "VASP's_error_percent": {"HSE06": -1, "r²SCAN": -5, "PBEsol": 0}}, "with pure p spin": {"all_electron_a_in_HSE06_MHz": -118, "VASP's_error_percent": {"HSE06": 4, "r²SCAN": 11, "PBEsol": -4}}, "VASP's_error_in_b_in_HSE06_percent": 0}}, "¹⁴N": {"I": "1", "γ/2π_MHz/T": 3.078, "Q_barn": 0.02044, "natural_abundance_percent": 99.632, "tests_on_radicals": {"with s-like spin": {"all_electron_a_in_HSE06_MHz": 127, "VASP's_error_percent": {"HSE06": 2, "r²SCAN": 13, "PBEsol": 5}}, "with pure p spin": {"all_electron_a_in_HSE06_MHz": 26.2, "VASP's_error_percent": {"HSE06": 6, "r²SCAN": 67, "PBEsol": 22}}, "VASP's_error_in_b_in_HSE06_percent": 3}}}, "about_the_shells": "No symmetry was imposed on the runs. The approximate point group has those of the crystal's operations that keep the nearby atoms within 0.07 Å (0.2 Å in a flexible network, if its bonds match), and the main spins and their couplings within 15%, in HSE06 or on a mesh if one was run. Spins and tensors are averaged over it, since the supercell and its k-point often have less symmetry than the defect. Where they split like nuclei by more than that, the group found is too low. A shell is the nuclei of one element that lie about as far from the defect's middle and whose principal values match within about 5% of the largest, by symmetry or by chance. Its values are their mean, and its place, neighbours and axis are those of one of them. Only the defect's own atoms, those with the most spin and the most strongly coupled are given, and none that lies nearly as close to the defect's image in the next cell. The values are for one frozen structure, whose spin can be gathered on fewer atoms than ESR finds. A real centre that hops or tunnels between like distortions shows their average, and one on another of the host's sites may differ.", "approximate_point_group": "C3v", "shells": [{"nucleus": "²⁷Al", "count": 1, "role": "the defect's own and the one with the most spin in HSE06", "place_Å": "0.00 0.00 0.00", "neighbours": "3 N at 1.83 Å and 6 Al at 2.41 Å", "spin_on_each_atom": {"HSE06": 0.378, "DD-PBE0": 0.377, "r²SCAN": 0.381, "PBEsol": 0.342, "PBEsol on the mesh": 0.35}, "spin_in_its_sphere_in_HSE06": {"s": 0.11, "p": 0.125, "d": 0.012}, "isotropic_a_MHz": {"HSE06": 1030, "DD-PBE0": 1028, "r²SCAN": 1005, "PBEsol": 949, "PBEsol on the mesh": 964}, "axial_b_MHz": {"HSE06": 48.5, "DD-PBE0": 48.3, "r²SCAN": 47.9, "PBEsol": 42.7, "PBEsol on the mesh": 44.5}, "principal_values_in_HSE06_MHz": [1127, 982, 982], "axis_of_b_in_HSE06": "0.00 0.00 1.00", "quadrupole_coupling_eQVzz/h_MHz": {"HSE06": -6.57, "DD-PBE0": -6.53, "r²SCAN": -6.61, "PBEsol": -5.16, "PBEsol on the mesh": -6.08}, "η_in_HSE06": 0.0}, {"nucleus": "¹⁴N", "count": 3, "place_Å": "-1.61 0.93 -1.97", "from_the_nearest_atom_with_the_most_spin_Å": 2.71, "neighbours": "4 Al at 1.88 to 1.90 Å", "spin_on_each_atom": {"HSE06": 0.085, "DD-PBE0": 0.085, "r²SCAN": 0.085, "PBEsol": 0.082, "PBEsol on the mesh": 0.084}, "spin_in_its_sphere_in_HSE06": {"s": 0.011, "p": 0.047}, "isotropic_a_MHz": {"HSE06": 31.5, "DD-PBE0": 31.4, "r²SCAN": 34.9, "PBEsol": 29.6, "PBEsol on the mesh": 26.6}, "core's_part_of_a_in_HSE06_MHz": -3.13, "axial_b_MHz": {"HSE06": 3.74, "DD-PBE0": 3.75, "r²SCAN": 3.83, "PBEsol": 3.44, "PBEsol on the mesh": 3.62}, "principal_values_in_HSE06_MHz": [39.0, 27.8, 27.7], "axis_of_b_in_HSE06": "0.70 -0.40 0.59", "quadrupole_coupling_eQVzz/h_MHz": {"HSE06": 0.21, "DD-PBE0": 0.21, "r²SCAN": 0.2, "PBEsol": 0.15, "PBEsol on the mesh": 0.19}, "η_in_HSE06": 0.95}, {"nucleus": "²⁷Al", "count": 3, "place_Å": "1.59 -0.92 -1.56", "from_the_nearest_atom_with_the_most_spin_Å": 2.41, "neighbours": "4 N at 1.83 to 2.21 Å and 1 Al at 2.41 Å", "spin_on_each_atom": {"HSE06": 0.044, "DD-PBE0": 0.044, "r²SCAN": 0.043, "PBEsol": 0.044, "PBEsol on the mesh": 0.046}, "spin_in_its_sphere_in_HSE06": {"s": -0.002, "p": 0.005, "d": 0.012}, "isotropic_a_MHz": {"HSE06": -18.0, "DD-PBE0": -17.3, "r²SCAN": -15.4, "PBEsol": -7.35, "PBEsol on the mesh": -7.68}, "axial_b_MHz": {"HSE06": 4.57, "DD-PBE0": 4.57, "r²SCAN": 4.79, "PBEsol": 4.44, "PBEsol on the mesh": 4.61}, "principal_values_in_HSE06_MHz": [-22.7, -22.5, -8.87], "axis_of_b_in_HSE06": "0.72 -0.42 -0.56", "quadrupole_coupling_eQVzz/h_MHz": {"HSE06": 18.3, "DD-PBE0": 18.3, "r²SCAN": 17.6, "PBEsol": 17.6, "PBEsol on the mesh": 17.6}, "η_in_HSE06": 0.48}, {"nucleus": "¹⁴N", "count": 3, "place_Å": "1.48 -0.86 0.64", "from_the_nearest_atom_with_the_most_spin_Å": 1.83, "neighbours": "5 Al at 1.83 to 2.21 Å", "spin_on_each_atom": {"HSE06": 0.034, "DD-PBE0": 0.034, "r²SCAN": 0.033, "PBEsol": 0.034, "PBEsol on the mesh": 0.034}, "spin_in_its_sphere_in_HSE06": {"s": 0.005, "p": 0.018}, "isotropic_a_MHz": {"HSE06": 16.6, "DD-PBE0": 16.7, "r²SCAN": 17.6, "PBEsol": 17.9, "PBEsol on the mesh": 15.1}, "core's_part_of_a_in_HSE06_MHz": -1.14, "axial_b_MHz": {"HSE06": 1.61, "DD-PBE0": 1.61, "r²SCAN": 1.56, "PBEsol": 1.45, "PBEsol on the mesh": 1.55}, "principal_values_in_HSE06_MHz": [19.9, 15.1, 15.0], "axis_of_b_in_HSE06": "0.44 -0.25 0.86", "quadrupole_coupling_eQVzz/h_MHz": {"HSE06": -0.09, "DD-PBE0": -0.09, "r²SCAN": -0.09, "PBEsol": -0.1, "PBEsol on the mesh": -0.09}}, {"nucleus": "¹⁴N", "count": 3, "caution": "Some of these results are doubtful; see the notes after them.", "place_Å": "-3.13 1.81 -4.40", "from_the_nearest_atom_with_the_most_spin_Å": 5.7, "neighbours": "4 Al at 1.87 to 1.89 Å", "spin_on_each_atom": {"HSE06": 0.006, "DD-PBE0": 0.006, "r²SCAN": 0.007, "PBEsol": 0.008, "PBEsol on the mesh": 0.008}, "spin_in_its_sphere_in_HSE06": {"s": 0.001, "p": 0.003}, "isotropic_a_MHz": {"HSE06": 4.0, "DD-PBE0": 4.02, "r²SCAN": 4.53, "PBEsol": 5.69, "PBEsol on the mesh": 3.41}, "core's_part_of_a_in_HSE06_MHz": -0.15, "axial_b_MHz": {"HSE06": 0.27, "DD-PBE0": 0.27, "r²SCAN": 0.29, "PBEsol": 0.28, "PBEsol on the mesh": 0.37}, "principal_values_in_HSE06_MHz": [4.54, 3.74, 3.72], "axis_of_b_in_HSE06": "0.54 -0.31 0.78", "quadrupole_coupling_eQVzz/h_MHz": {"HSE06": -0.17, "DD-PBE0": -0.17, "r²SCAN": -0.17, "PBEsol": -0.15, "PBEsol on the mesh": -0.18}, "η_in_HSE06": 0.24, "notes_on_the_results": {"caution": ["Between the one k-point and the mesh, PBEsol differs by over a third in this shell's largest hyperfine coupling, so every method is rough there."]}}, {"nucleus": "¹⁴N", "count": 3, "caution": "Some of these results are doubtful; see the notes after them.", "place_Å": "0.00 3.57 3.09", "from_the_nearest_atom_with_the_most_spin_Å": 4.72, "neighbours": "4 Al at 1.88 to 1.90 Å", "spin_on_each_atom": {"HSE06": 0.004, "DD-PBE0": 0.004, "r²SCAN": 0.004, "PBEsol": 0.005, "PBEsol on the mesh": 0.005}, "spin_in_its_sphere_in_HSE06": {"s": 0.001, "p": 0.001}, "isotropic_a_MHz": {"HSE06": 3.06, "DD-PBE0": 3.07, "r²SCAN": 3.36, "PBEsol": 4.79, "PBEsol on the mesh": 2.54}, "core's_part_of_a_in_HSE06_MHz": -0.04, "axial_b_MHz": {"HSE06": 0.14, "DD-PBE0": 0.14, "r²SCAN": 0.14, "PBEsol": 0.15, "PBEsol on the mesh": 0.22}, "principal_values_in_HSE06_MHz": [3.34, 2.92, 2.91], "axis_of_b_in_HSE06": "0.00 0.75 0.66", "quadrupole_coupling_eQVzz/h_MHz": {"HSE06": 0.09, "DD-PBE0": 0.09, "r²SCAN": 0.09, "PBEsol": 0.1, "PBEsol on the mesh": 0.06}, "notes_on_the_results": {"caution": ["Between the one k-point and the mesh, PBEsol differs by over a third in this shell's largest hyperfine coupling, so every method is rough there."]}}], "agreement_between_methods": {"about": "Each is against HSE06. The overlap is 1 − Σ|s − s′|/Σ(|s| + |s′|) over all atoms, and is 1 where their spins are the same. The counts and the mean are over the shells above that have a principal value of 5 MHz or more in HSE06, and the mean is of the changes' sizes, in the principal value whose axis lies nearest to that of HSE06's largest. DD-PBE0 has nearly HSE06's share of exact exchange in this host, so their agreement is little test.", "DD-PBE0": {"overlap_of_the_atoms'_spins": 1.0, "shells_with_the_same_sign_of_a": "4 of 4", "same_strongest_shell": true, "mean_change_in_the_largest_principal_value_percent": 1}, "r²SCAN": {"overlap_of_the_atoms'_spins": 0.99, "shells_with_the_same_sign_of_a": "4 of 4", "same_strongest_shell": true, "mean_change_in_the_largest_principal_value_percent": 7}, "PBEsol": {"overlap_of_the_atoms'_spins": 0.95, "shells_with_the_same_sign_of_a": "4 of 4", "same_strongest_shell": true, "mean_change_in_the_largest_principal_value_percent": 17}}, "host_crystal": {"space_group": "P6_3mc", "primitive_cell_Å": ["3.1071 0.0000 0.0000", "-1.5536 2.6908 0.0000", "0.0000 0.0000 4.9789"], "supercell_matrix": [[-4, 0, 0], [1, -2, 2], [2, 5, 0]], "nearest_image_Å": 12.4}, "run_times": ["a rough start in PBEsol or PBEsol+U, an HSE06 relaxation, and the couplings in HSE06 and then in the three other methods, and in PBEsol on a mesh, in VASP (161 atoms): 1,856 s on 16 vCPUs (Intel Xeon)."]}